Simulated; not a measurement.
{"formula": "Cs3Ag2PbBr9", "space_group": "P-3m1", "property": "electric field gradients and quadrupole couplings", "method": {"name": "r²SCAN+rVV10", "program": "dft", "known_error": "In our tests on 74 crystals, 83 quadrupole couplings of various elements lay typically 10% from the measured ones, and within 25% four times in five, though small ones can be far off."}, "notes": ["The gradients are for atoms at rest. Vzz is the tensor's principal value of largest size. A coupling is the size of eQVzz/h, for the isotope's tabulated quadrupole moment Q (Stone, IAEA, INDC(NDS)-0833, 2021). A site's number counts its element's sites in the structure's order.", "Spin–orbit coupling is left out, which can move the gradients at and beside Pb. In our tests it moved some heavy elements' by next to nothing, and Bi's in Bi₂Se₃ by over half.", "We haven't compared a gradient at Pb with measurement, so the known error doesn't cover it."], "caution": "Some of these results are doubtful; see the notes after them.", "values": {"sites": {"Cs1": {"Vzz_1e21_V_per_m2": 1.55, "asymmetry": 0.0, "isotope": "133Cs", "quadrupole_coupling_size_MHz": 0.128, "highest_NQR_line_MHz": 0.028}, "Cs2": {"Vzz_1e21_V_per_m2": -0.59, "asymmetry": 0.0, "isotope": "133Cs", "quadrupole_coupling_size_MHz": 0.049, "highest_NQR_line_MHz": 0.01}, "Ag": {"Vzz_1e21_V_per_m2": -0.09, "asymmetry": 0.0}, "Pb": {"Vzz_1e21_V_per_m2": 0.82, "asymmetry": 0.0}, "Br1": {"Vzz_1e21_V_per_m2": 38.4, "asymmetry": 0.01, "Vzz_axis": "towards a neighbouring Ag", "isotope": "79Br", "quadrupole_coupling_size_MHz": 286, "highest_NQR_line_MHz": 143}, "Br2": {"Vzz_1e21_V_per_m2": 35.0, "asymmetry": 0.01, "Vzz_axis": "along its bonds to Ag and Pb", "isotope": "79Br", "quadrupole_coupling_size_MHz": 262, "highest_NQR_line_MHz": 131}}}, "structure": {"cell": {"a": 7.783, "c": 9.57}, "sites": [["Cs", "1a", 0, 0, 0], ["Cs", "2d", "1/3", "2/3", 0.3233], ["Ag", "2d", "1/3", "2/3", 0.8446], ["Pb", "1b", 0, 0, 0.5], ["Br", "3e", 0.5, 0, 0], ["Br", "6i", 0.1722, 0.8278, 0.6712]], "relaxed_in": "r²SCAN+rVV10", "starting_structure": "a calculated one from the Alexandria database"}, "ground_state": {"method": "r²SCAN+rVV10", "program": "dft", "energy_above_hull_meV_per_atom": 18, "magnetic_order": "none"}, "notes_on_the_results": {"notes": ["By Löwdin's projections, Br1's p orbital along the axis of Vzz holds 1.64 electrons, and the two across it 1.89 each on average; Br2's p orbital along the axis of Vzz holds 1.60 electrons, and the two across it 1.89 each on average. These counts move charge from anions to cations, so they compare only between sites with like neighbours, and to about 0.03 electron. In our tests such counts followed large changes of a gradient, but not always those of about 10%.", "At Cs1, Cs2, Ag and Pb, a coarser mesh of k-points may change the gradient by up to a quarter, or by 0.04 × 10²¹ V/m² where it is small.", "The remaining notes are on the crystal's structure and ground state.", "The ground state's Fermi level lies about 0.9 eV below a gap of about 2.0 eV, with 2 holes between them for every 15 atoms.", "In our runs, under 1% of the halogen-rich crystals that began from a measured structure were metals without moments. So the real crystal may distort, split its valences or take moments, and have a gap, though HSE06 seldom opened one in such a metal's own structure."]}, "run_times": {"this_property": ["r²SCAN+rVV10 single point with electric field gradients, 2 runs (15 atoms): 15 s (243 k-points) and 20 s (448 k-points) on 16 vCPUs (Intel Xeon).", "r²SCAN+rVV10 single point (15 atoms, 243 k-points): 17 s on 16 vCPUs (Intel Xeon).", "Together these used 14 vCPU-minutes."]}}